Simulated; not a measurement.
{"formula": "CdGa2Se4", "space_group": "I-4", "property": "surface energy and band edges", "of": {"face": "(1 0 3)", "terminations": ["Se, with Ga at 0.54 Å beneath it as cut", "Se, with Cd at 0.43 Å beneath it as cut"]}, "method": {"name": "r²SCAN+rVV10 on a slab", "program": "dft"}, "notes": ["The cut breaks 5.1 Ga–Se (2.41 to 2.42 Å) and 1.7 Cd–Se (2.64 Å) bonds per nm², for the two new faces together.", "The slab's two sides differ, so its energy and stress are their means, and any pair of numbers is in the order of the terminations.", "The slab is bare and stoichiometric. A learned potential (PET-OMat) chose its cut.", "The remaining notes are on the crystal's structure and ground state.", "The gap in r²SCAN+rVV10 is typically 20 to 30% too narrow, by our tests."], "caution": "Some of these results are doubtful; see the notes after them.", "structure": {"cell": {"a": 5.764, "c": 10.745}, "sites": [["Cd", "2a", 0, 0, 0], ["Ga", "2b", 0, 0, 0.5], ["Ga", "2c", 0, 0.5, 0.25], ["Se", "8g", 0.2399, 0.2251, 0.3611]], "relaxed_in": "r²SCAN+rVV10", "starting_structure": "a measured one from the Crystallography Open Database", "slab": {"atoms": 42, "thickness_A": 18.3, "surface_cell": {"a": 5.76, "b": 10.58, "gamma": 105.8}}}, "values": {"mean_surface_energy_J_per_m2": null, "ionisation_energy_eV": null, "electron_affinity_eV": null}, "ground_state": {"method": "r²SCAN+rVV10", "program": "dft", "energy_above_hull_meV_per_atom": 0, "magnetic_order": "none"}, "notes_on_the_results": {"notes": ["As cut, the slab has an electric field inside, from a polar cut or from charge that passes between its sides, and it wasn't relaxed. Another termination of this face needn't have one. Such a field tilts a slab's levels, and makes its energy depend on its thickness. So its figures are unreliable, and none is given as a value.", "The remaining notes are on the crystal's structure and ground state.", "Only estimates put some other structures of this formula higher, so one may still be lower. They rest partly on a stored DFT result in the DFT code's r²SCAN+D4, shifted by a fit to the scale of the DFT code's r²SCAN+rVV10, and partly on a structure that a learned potential relaxed, and DFT didn't."], "on_the_method": {"known_error": "None applies, since it gives no value."}}, "run_times": {"this_property": ["The learned potential PET-OMat, first guess at the structure, which DFT may not use (7 atoms): 10 s on 4 vCPUs (Intel Xeon).", "The learned potential PET-OMat, screening and relaxations of candidate slabs, 6 runs (at most 128 atoms): from 60 s (1 face) to 3.5 min (13 faces) on 16 vCPUs, summing to 9.6 min.", "r²SCAN+rVV10 single point, 17 runs: from 10 s (7 atoms, 64 k-points) to 15 min (63 atoms, 8 k-points, cell with vacuum) on 4 vCPUs, summing to 35 min.", "r²SCAN+rVV10 single point, 19 runs: from 20 s (7 atoms, 1,296 k-points) to 7.9 min (84 atoms, 35 k-points, cell with vacuum) on 16 vCPUs, summing to 42 min.", "r²SCAN+rVV10 single point, 2 runs: 6 s (14 atoms, 660 k-points) and 18 s (126 atoms, 20 k-points, cell with vacuum) on one H100 GPU.", "r²SCAN+rVV10 relaxation in a fixed cell, 6 runs (cell with vacuum): from 60 s (63 atoms, 6 k-points, 7 steps) to 3.1 min (84 atoms, 4 k-points, 6 steps) on 16 vCPUs, summing to 9.5 min.", "r²SCAN+rVV10 single point with band energies, 3 runs (cell with vacuum): from 1.7 min (42 atoms, 8 k-points, bands at 18 k-points) to 9.5 min (84 atoms, 6 k-points, bands at 17 k-points) on 16 vCPUs, summing to 15 min.", "r²SCAN+rVV10 single point with band energies (7 atoms, 4×4×4 k-mesh, bands at 1 k-point): 5 s on 4 vCPUs (Intel Xeon 6975P-C).", "HSE06 single point (7 atoms, 4×4×4 k-mesh): 20 s on 16 vCPUs (AMD EPYC).", "HSE06 single point, 3 runs (cell with vacuum): from 2.1 min (28 atoms, 6 k-points) to 2.5 min (56 atoms, 2 k-points) on 16 vCPUs (Intel Xeon), summing to 6.9 min.", "Together these used 25 vCPU-hours and 24 s of an H100.", "These runs were for 9 cuts of its faces together."]}}